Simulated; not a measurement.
{"formula": "Cu3Al", "space_group": "P4/mmm", "property": "electric field gradients and quadrupole couplings", "method": {"name": "r²SCAN", "program": "our DFT code", "known_error": "In our tests on 74 crystals, 83 quadrupole couplings of various elements lay typically 10% from the measured ones, and within 25% four times in five, though small ones can be far off."}, "notes": ["The gradients are for atoms at rest. Vzz is the tensor's principal value of largest size. A coupling is the size of eQVzz/h, for the isotope's tabulated quadrupole moment Q (Stone, IAEA, INDC(NDS)-0833, 2021). A site's number counts its element's sites in the structure's order."], "caution": "Some of these results are doubtful; see the notes after them.", "values": {"sites": {"Cu1": {"Vzz_1e21_V_per_m2": -2.65, "asymmetry": 0.0, "Vzz_axis": "along c", "isotope": "63Cu", "quadrupole_coupling_size_MHz": 14.1, "highest_NQR_line_MHz": 7.06}, "Cu2": {"Vzz_1e21_V_per_m2": -2.39, "asymmetry": 0.04, "Vzz_axis": "at right angles to c", "isotope": "63Cu", "quadrupole_coupling_size_MHz": 12.7, "highest_NQR_line_MHz": 6.36}, "Al": {"Vzz_1e21_V_per_m2": -0.05, "asymmetry": 0.0, "isotope": "27Al", "quadrupole_coupling_size_MHz": 0.188, "highest_NQR_line_MHz": 0.056}}}, "structure": {"cell": {"a": 3.629, "c": 3.667}, "sites": [["Cu", "1a", 0, 0, 0], ["Cu", "2e", 0, 0.5, 0.5], ["Al", "1c", 0.5, 0.5, 0]], "relaxed_in": "r²SCAN", "starting_structure": "a calculated one from the Alexandria database"}, "ground_state": {"method": "r²SCAN", "program": "our DFT code", "energy_above_hull_meV_per_atom": 11, "magnetic_order": "none"}, "repeats": [{"of": "a calculation of field gradients", "report": ["Electric field gradients at Cu, by VASP in r²SCAN, for the crystal at rest. Vzz is the tensor's principal value of largest size, in 10²¹ V/m², and η its asymmetry. C_Q is the size of eQVzz/h, for ⁶³Cu, which has spin 3/2 and Q = −220 mb. Every atom is held where it was in our DFT code's calculation of the field gradients.", "Cu1: Vzz = −2.46 along c and η = 0, so ⁶³Cu has C_Q = 13.1 MHz and its NQR line at 6.55 MHz.", "Cu2: Vzz = −2.20 at right angles to c and η = 0.05, so ⁶³Cu has C_Q = 11.7 MHz and its NQR line at 5.86 MHz.", "Of these sites Cu1 counts, since its gradient is the largest.", "Vzz at other sites: Al −0.05.", "In our tests in r²SCAN, gradients of over 10²¹ V/m² differed between the two codes by 2.5% in the median, and by 14% or more at one site in ten.", "The number of sites follows from the structure, which the repeat holds, so it isn't checked."]}], "notes_on_the_results": {"notes": ["By Löwdin's projections, Cu1's d orbitals hold 9.75 electrons, and dxy + dx²−y² − (dxz + dyz)/2 − dz² is −0.04, with z along the axis of Vzz; Cu2's d orbitals hold 9.75 electrons, and dxy + dx²−y² − (dxz + dyz)/2 − dz² is −0.03, with z along the axis of Vzz. These counts move charge from anions to cations, so they compare only between sites with like neighbours, and to about 0.03 electron. A positive imbalance makes Vzz more positive, but uneven p orbitals, which aren't counted, often outweigh it.", "At Al, a coarser mesh of k-points may change the gradient by up to a quarter, or by 0.04 × 10²¹ V/m² where it is small.", "The remaining notes are on the crystal's structure and ground state.", "The crystal's structure is within 0.1 Å of space group Pm-3m.", "The crystal lies 11 meV per atom above another structure of this formula, one from the Materials Project in space group Pmmn."]}, "run_times": {"this_property": ["Our DFT code, r²SCAN single point with electric field gradients (4 atoms, 20,328 k-points): 13 s on 16 vCPUs (AMD EPYC).", "Our DFT code, r²SCAN single point with electric field gradients (4 atoms, 8,092 k-points): 25 s on 4 vCPUs (AMD EPYC).", "Our DFT code, r²SCAN single point (4 atoms, 4,212 k-points): 17 s on 4 vCPUs (AMD EPYC).", "Together these used 6.3 vCPU-minutes."]}}